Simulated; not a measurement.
{"formula": "La2Si4CN6", "space_group": "Pnma", "property": "large polarons", "method": {"name": "r²SCAN, by Fröhlich's model and Feynman's solution of it, from the band masses, the Born charges and the vibrations at Γ", "program": "dft", "known_error": "In our tests on six simple semiconductors and halides, the electrons' coupling lay within 20% of the value that follows from measurements in five (listed by Devreese, arXiv:cond-mat/0004497) and was half of it in CuCl (whose measured phonon we took from memory), and holes, edges of d or f bands and compounds of Pb, Bi or Po weren't tested."}, "notes": ["Masses are in electron masses, at the polar phonons' energy from each band edge, and α is the Fröhlich coupling. The model leaves out short-range forces, which can trap a carrier whatever its α.", "The remaining notes are on the crystal's structure and ground state.", "The gap in r²SCAN is typically 20 to 30% too narrow, by our tests."], "caution": "Some of these results are doubtful; see the notes after them.", "structure": {"cell": {"a": 10.179, "b": 6.014, "c": 10.551}, "sites": [["La", "4c", 0.05, 0.25, 0.1047], ["La", "4c", 0.4089, 0.25, 0.0612], ["Si", "4c", 0.0172, 0.25, 0.7399], ["Si", "4c", 0.2972, 0.25, 0.5758], ["Si", "8d", 0.2275, 0.0037, 0.3305], ["C", "4c", 0.2047, 0.25, 0.7369], ["N", "4c", 0.2693, 0.25, 0.2545], ["N", "4c", 0.4648, 0.25, 0.6069], ["N", "8d", 0.0548, 0.5206, 0.3335], ["N", "8d", 0.2225, 0.51, 0.9871]], "relaxed_in": "r²SCAN", "starting_structure": "a calculated one from the Materials Project"}, "values": {"electron_frohlich_coupling": null, "electron_polaron_binding_meV": null, "electron_polaron_mass_m_e": null, "hole_frohlich_coupling": null, "hole_polaron_binding_meV": null, "hole_polaron_mass_m_e": null, "mean_longitudinal_polar_phonon_meV": null}, "ground_state": {"method": "r²SCAN", "program": "dft", "energy_above_hull_meV_per_atom": 0, "magnetic_order": "none"}, "notes_on_the_results": {"notes": ["A vibration at Γ is imaginary, at 91i cm⁻¹, so the crystal would distort. That vibration's kinetic energy is 74% N and 18% La.", "ε∞ is 5.70. What follows is for the undistorted crystal, and leaves out any vibration that stays imaginary with the long wave's own field. By the others, 1/ε∞ − 1/ε₀, as a mean over directions, is 0.117. The longitudinal polar modes that screen most lie between 25 and 127 meV. One mean stands for them only roughly. Of all this, only ε∞ counts as a value.", "Electrons, at Γ: the conductivity mass is 1.3, and α uses ⟨√m⟩² = 1.5. Summed over the polar modes, α is 2.26, and with a mean phonon of 63 meV the length √(ħ/2mω) is 6.3 Å. The polaron is bound by 146 meV, and its mass is 2.4. With the band's anisotropy, the coupling is taken to add to the polaron's mass as α = 2.76 would in a round band. By direction and band, the masses run from about 0.73 to 4.5 or more, so one mass stands for them only roughly. None of these numbers for the electrons counts as a value, since the crystal would distort.", "Holes, at Γ: the conductivity mass is 1.7, and α uses ⟨√m⟩² = 1.8. Summed over the polar modes, α is 2.45, and with a mean phonon of 63 meV the length √(ħ/2mω) is 5.8 Å. That is only a few atomic spacings, so the model's values are rough, and the carrier may well trap itself and hop. The polaron is bound by 159 meV, and its mass is 2.9. None of these numbers for the holes counts as a value, since the crystal would distort."]}, "run_times": {"this_property": ["r²SCAN DFPT Γ-point phonons, permittivity and Born charges with their ground state (52 atoms, 24 k-points, further k-points of its own for the field's response): 4.1 min on 16 vCPUs (Intel Xeon).", "r²SCAN single point with band energies (52 atoms, 16 k-points, bands at 56 k-points): 49 s on 16 vCPUs (Intel Xeon).", "Together these used 79 vCPU-minutes."]}}